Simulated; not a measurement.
{"formula": "CaCO3", "space_group": "C2/c", "property": "lattice thermal conductivity", "of": {"temperature_K": 300}, "method": {"name": "harmonic phonons by finite displacements in r²SCAN", "program": "Our DFT code for the forces and phonopy 4.13 for the interpolation, with our own scripts for the force constants and sums", "known_error": "In our tests of r²SCAN, 11 of 136 crystals with a measured structure had an imaginary mode, and in 7 crystals whose lowest mode was at 20i to 73i cm⁻¹, VASP's lay within 9 cm⁻¹ of it."}, "notes": ["The remaining notes are on the crystal's structure and ground state.", "The gap in r²SCAN is typically 20 to 30% too narrow, by our tests."], "caution": "Some of these results are doubtful; see the notes after them.", "values": {"conductivity_W_per_m_K": null}, "structure": {"cell": {"a": 12.323, "b": 7.181, "c": 9.389, "beta": 115.38}, "sites": [["Ca", "4c", 0.25, 0.25, 0], ["Ca", "8f", 0.0745, 0.2276, 0.4989], ["C", "4e", 0, 0.549, 0.25], ["C", "8f", 0.1907, 0.1026, 0.2658], ["O", "4e", 0, 0.37, 0.25], ["O", "8f", 0.0452, 0.3643, 0.8831], ["O", "8f", 0.1003, 0.0555, 0.1386], ["O", "8f", 0.1984, 0.0601, 0.4032], ["O", "8f", 0.2237, 0.3047, 0.7437]], "relaxed_in": "r²SCAN", "starting_structure": "a calculated one from the Materials Project"}, "ground_state": {"method": "r²SCAN", "program": "our DFT code", "energy_above_hull_meV_per_atom": 7, "magnetic_order": "none"}, "notes_on_the_results": {"notes": ["No conductivity was calculated, since the Boltzmann equation needs every phonon to be real.", "There are imaginary modes at 6 of the 6 wavevectors that were calculated. The lowest calculated mode is 62i cm⁻¹ at Γ. It has 58% of its kinetic energy on O and 42% on Ca. So the crystal would distort at 0 K, unless zero-point motion prevents it. Heat can make such a structure stable, which harmonic phonons can't show.", "The remaining notes are on the crystal's structure and ground state.", "The crystal lies 7 meV per atom above another structure of this formula, a measured one (COD 9000965) in space group R-3c."]}, "run_times": {"this_property": ["Our DFT code, r²SCAN single point (30 atoms, 32 k-points): 20 s on 4 vCPUs (AMD EPYC).", "Our DFT code, r²SCAN single point, 215 runs: from 9 s (30 atoms, 32 k-points) to 32 s (60 atoms, 16 k-points) on 16 vCPUs (AMD EPYC), summing to 60 min.", "Our DFT code, r²SCAN DFPT permittivity and Born charges with their ground state (30 atoms, 24 k-points, further k-points of its own for the field's response): 18 s on 16 vCPUs (AMD EPYC).", "phonopy, phonon spectrum and thermal properties from given force constants (30 atoms): 13 s on 4 vCPUs (AMD EPYC).", "phonopy, phonon density of states from given force constants (30 atoms): 6 s on 4 vCPUs (AMD EPYC).", "Together these used 16 vCPU-hours."]}}